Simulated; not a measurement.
{"formula": "Sc4Mg3Pd", "space_group": "P4/mmm", "property": "magnetic ordering temperature, exchange couplings and magnons", "method": {"name": "r²SCAN linear response, with a classical Monte Carlo", "program": "The DFT code and UppASD 6.0.2"}, "notes": ["The spins are turned slightly, with all the electrons free to relax, and the energy is mapped on E = −Σ J e·e over pairs of unit vectors, so a positive J favours parallel spins.", "The Curie–Weiss temperature is much rougher than an ordering temperature, and can have the wrong sign where couplings compete.", "A coupling's neighbours are the number of such pairs that an atom of its first site has, on average.", "An element's sites are numbered as they come in the structure."], "caution": "Some of these results are doubtful; see the notes after them.", "values": {"neel_temperature_K": 63, "mean_field_temperature_K": 86, "curie_weiss_temperature_K": 69, "model_keeps_the_order": true, "magnon_bandwidth_meV": 243, "fastest_magnon_speed_km_per_s": 18, "slowest_magnon_speed_km_per_s": 9.2, "mean_spins_with_what_they_induce_μB": {"Sc1": 0.42}, "chief_couplings": [{"pair": "Sc1–Sc1", "distance_Å": 3.44, "neighbours": 4, "spins": "parallel", "J_meV": 4.69}, {"pair": "Sc1–Sc1", "distance_Å": 3.9, "neighbours": 1, "spins": "opposed", "J_meV": 0.52}, {"pair": "Sc1–Sc1", "distance_Å": 4.87, "neighbours": 4, "spins": "parallel", "J_meV": -1.74}, {"pair": "Sc1–Sc1", "distance_Å": 5.2, "neighbours": 4, "spins": "opposed", "J_meV": -1.73}, {"pair": "Sc1–Sc1", "distance_Å": 7.69, "neighbours": 8, "spins": "parallel", "J_meV": 0.59}, {"pair": "Sc1–Sc1", "distance_Å": 7.91, "neighbours": 4, "spins": "opposed", "J_meV": 0.39}, {"pair": "Sc1–Sc1", "distance_Å": 8.63, "neighbours": 8, "spins": "opposed", "J_meV": 0.36}, {"pair": "Sc1–Sc1", "distance_Å": 13.27, "neighbours": 8, "spins": "opposed", "J_meV": -0.09}]}, "structure": {"cell": {"a": 3.441, "c": 14.71}, "sites": [["Sc", "2g", 0, 0, 0.1326], ["Sc", "2g", 0, 0, 0.3956], ["Mg", "1c", 0.5, 0.5, 0], ["Mg", "2h", 0.5, 0.5, 0.2618], ["Pd", "1d", 0.5, 0.5, 0.5]], "relaxed_in": "r²SCAN", "starting_structure": "a calculated one from the Alexandria database"}, "ground_state": {"method": "r²SCAN", "program": "dft", "energy_above_hull_meV_per_atom": 25, "magnetic_order": "antiferromagnetic", "kind_of_order_is_decided_in_this_method": false}, "notes_on_the_results": {"notes": ["In this calculation it is a metal.", "All of one atom's couplings add up to: Sc1 +22.2 meV. In such a sum each counts as positive where it favours this order. The model fades them out between 12 and 24 Å, and each sum is of the faded ones, though the chief couplings are given whole. In the model, parallel spins lie 2.2 meV per spin above this order, with the structure held.", "In the model this order is stable against every small turn, so no spiral, canting or other order lies lower.", "Moments this small change their size as they turn, which the model leaves out, so the temperatures may be wrong by a factor of two or more. Couplings that oppose this order cancel 39% of those that favour it. The Monte Carlo's figure is sensitive to errors in that share.", "The magnons are from linear spin-wave theory without anisotropy. The higher magnons would be broadened by the electrons' spin flips. The model holds these small moments at a fixed size, so its magnons may be far off.", "The response is on a k-mesh of 648 points, with a smearing of 0.1 eV.", "A metal's distant couplings converge slowly. In our test on 142 metals of up to 16 atoms, by the force theorem, a k-mesh 1.5 times as fine, with the couplings faded out by 36 Å, changed the mean-field temperature by a median 1%. It changed those stiffnesses and magnon speeds that we would give as values by a median 3%, and one in ten by over 14%, and it reversed the order's stability against small turns in 9 of the metals.", "The remaining notes are on the crystal's structure and ground state.", "The magnetic order is undecided, since the lowest states are too close to rank with confidence. DFT often gives a metal weak moments that the real one lacks, so this one's may not be real."]}, "run_times": {"this_property": ["r²SCAN single point (8 atoms, 98 k-points, spin-polarised, light settings): 19 s on 4 vCPUs (Intel Xeon).", "r²SCAN single point with exchange couplings (8 atoms, 648 k-points, spin-polarised): 18 min on 16 vCPUs (Intel Xeon).", "UppASD, classical Heisenberg Monte Carlo temperature scan with the model's ground state and spin waves (2 spins and 665 couplings per cell, supercells of some thousands of spins): 9.1 min on 2 vCPUs (AMD EPYC).", "Together these used 5.2 vCPU-hours."]}}